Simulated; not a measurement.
{"formula": "Sr6In2NF", "space_group": "Fm-3m", "property": "electric field gradients and quadrupole couplings", "method": {"name": "r²SCAN+rVV10", "program": "dft", "known_error": "In our tests on 74 crystals, none a known magnet or with a U, 83 quadrupole couplings lay typically 10% from the measured ones, but small ones can be far off, and in four salts with nearly degenerate d orbitals Fe's Mössbauer splittings were mostly 1.6 to 3 times too large."}, "notes": ["The gradients are for atoms at rest. Vzz is the tensor's principal value of largest size. A coupling is the size of eQVzz/h, for the isotope's tabulated quadrupole moment Q (Stone, IAEA, INDC(NDS)-0833, 2021).", "Spin–orbit coupling is left out, which can move the gradients at and beside In. In our tests it moved some heavy elements' by next to nothing, and Bi's in Bi₂Se₃ by over half."], "caution": "Some of these results are doubtful; see the notes after them.", "structure": {"cell": {"a": 10.52}, "sites": [["Sr", "24e", 0.2413, 0, 0], ["In", "8c", 0.25, 0.25, 0.25], ["N", "4a", 0, 0, 0], ["F", "4b", 0.5, 0.5, 0.5]], "relaxed_in": "r²SCAN+rVV10", "starting_structure": "a calculated one from the Materials Project"}, "values": {"sites": {"Sr": {"Vzz_1e21_V_per_m2": -6.23, "asymmetry": 0.0, "Vzz_axis": "along ⟨100⟩ (along its bonds to F and N)", "isotope": "87Sr", "quadrupole_coupling_size_MHz": 45.9, "highest_NQR_line_MHz": 7.65}, "In": {"Vzz_1e21_V_per_m2": 6.07, "asymmetry": 0.17, "isotope": "115In", "quadrupole_coupling_size_MHz": 113, "highest_NQR_line_MHz": 18.8}, "N": {"Vzz_1e21_V_per_m2": -0.42, "asymmetry": 0.0, "isotope": "14N", "quadrupole_coupling_size_MHz": 0.209, "highest_NQR_line_MHz": 0.157}, "F": {"Vzz_1e21_V_per_m2": -0.5, "asymmetry": 0.0}}}, "ground_state": {"method": "r²SCAN+rVV10", "program": "dft", "energy_above_hull_meV_per_atom": 0, "magnetic_order": "antiferromagnetic"}, "notes_on_the_results": {"notes": ["Among the atoms of Sr, Vzz lies along 3 different directions.", "At In, N and F, a coarser mesh of k-points may change the gradient by up to a quarter, or by 0.04 × 10²¹ V/m² where it is small.", "The gradients are those of the magnetic state, whose order, uneven filling of the orbitals or slight distortion can give a site a gradient or an asymmetry that the structure's symmetry forbids. Where it makes a site's atoms differ, the largest is given. Vzz runs from −6.23 to −3.80 at Sr and from −0.50 to −0.42 at F. An NQR line leaves out the hyperfine field of that order, which would split it.", "The remaining notes are on the crystal's structure and ground state.", "DFT often gives a metal weak moments that the real one lacks, so this one's may not be real.", "In its magnetic order, a distortion strains the crystal by up to 1.9% and shifts atoms by up to 0.03 Å, which is averaged out in the structure that is given."]}, "run_times": {"this_property": ["r²SCAN+rVV10 single point with electric field gradients, 2 runs (40 atoms, spin-polarised): 82 s (50 k-points) and 1.8 min (100 k-points) on 16 vCPUs (AMD EPYC)."]}}